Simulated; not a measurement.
{"formula": "Ba3Cu2Zn4", "space_group": "P-6m2", "property": "relaxed structure and formation energy", "method": {"name": "r²SCAN", "program": "dft", "known_error": "On alloys and other crystals with few anions or none in our tests, it missed measured formation enthalpies by 0.05 eV per atom and volumes by 1.5% on average. Its competing phases and elements may have used any of our builds. Put on one zero, their energies agreed within 0.13 meV per atom in nine of ten, but about one magnetic run in fifty ended in another state."}, "notes": ["A learned potential took the relaxation's first steps, and DFT finished it. No distortion of lower symmetry was looked for, except any that an order of spins or orbitals brings, so the crystal may be unstable against one.", "The hull is built from a list of measured and predicted phases of these elements, in the same method. Most of those were relaxed by a learned potential and then loosely by DFT, which in a few left the potential's cell as it was.", "In our tests the cohesive energies of 22 transition metals missed by 0.4 eV per atom on average, and a compound carries its elements' errors in proportion.", "The states at the Fermi level are averaged over about 0.1 eV.", "A label such as Ba1 counts that element's sites, in the structure's order.", "The formation energy is relative to bcc Ba, fcc Cu and hcp Zn.", "Our list of phases has no other structure of this formula, so none was compared."], "values": {"formation_energy_eV_per_atom": -0.127, "energy_above_hull_meV_per_atom": 52, "cohesive_energy_eV_per_atom": 2.33, "band_gap_eV": 0.0, "states_at_fermi_level_per_eV_per_atom": 0.55, "unenhanced_sommerfeld_coefficient_mJ_per_K2_per_mol_of_atoms": 1.29, "density_g_per_cm3": 5.47, "volume_Å3_per_atom": 27.01, "magnetic_order": "none", "dimensions_of_bonding": 3, "is_polar": false, "nearest_neighbours_Å": {"Cu–Cu": 2.6, "Cu–Zn": 2.6, "Zn–Zn": 2.6, "Ba–Cu": 3.36}, "neighbours": {"Ba1": "6 Cu at 3.36 Å and 6 Zn (3 at 3.54 and 3 at 3.55 Å)", "Ba2 and Ba3": "3 Cu at 3.45 to 3.46 Å and 9 Zn at 3.45 to 3.52 Å", "Cu1 and Cu2": "3 Cu at 2.60 Å and 6 Ba at 3.36 Å", "Cu3": "3 Zn at 2.60 Å and 6 Ba (3 at 3.45 and 3 at 3.46 Å)", "Zn1, Zn2, Zn3 and Zn4": "3 Zn at 2.60 Å and 6 Ba at 3.51 to 3.55 Å", "Zn5": "3 Cu at 2.60 Å and 6 Ba at 3.45 Å"}, "lowest_mixture_of_other_formulas": [{"formula": "BaCuZn2", "space_group": "P2_1/m", "share_of_atoms": 0.711, "formation_energy_eV_per_atom": -0.194, "structure_is_from": "Alexandria"}, {"formula": "Ba2Zn", "space_group": "I4/mmm", "share_of_atoms": 0.2, "formation_energy_eV_per_atom": -0.149, "structure_is_from": "the Materials Project"}, {"formula": "BaCu2Zn", "space_group": "R-3m", "share_of_atoms": 0.089, "formation_energy_eV_per_atom": -0.129, "structure_is_from": "Alexandria"}], "energy_above_that_mixture_meV_per_atom": 52}, "structure": {"cell": {"a": 4.504, "c": 27.669}, "sites": [["Ba", "2g", 0, 0, 0.0771], ["Ba", "2g", 0, 0, 0.2502], ["Ba", "2g", 0, 0, 0.4146], ["Cu", "1c", "1/3", "2/3", 0], ["Cu", "1e", "2/3", "1/3", 0], ["Cu", "2h", "1/3", "2/3", 0.3323], ["Zn", "1d", "1/3", "2/3", 0.5], ["Zn", "1f", "2/3", "1/3", 0.5], ["Zn", "2h", "1/3", "2/3", 0.1642], ["Zn", "2i", "2/3", "1/3", 0.1644], ["Zn", "2i", "2/3", "1/3", 0.3324]], "relaxed_in": "r²SCAN", "before_relaxation": {"source": "a calculated one from the Alexandria database", "space_group": "P-6m2", "cell": {"a": 4.616, "c": 27.007}, "sites": [["Ba", "2g", 0, 0, 0.0772], ["Ba", "2g", 0, 0, 0.2514], ["Ba", "2g", 0, 0, 0.4144], ["Cu", "1c", "1/3", "2/3", 0], ["Cu", "1e", "2/3", "1/3", 0], ["Cu", "2h", "1/3", "2/3", 0.3327], ["Zn", "1d", "1/3", "2/3", 0.5], ["Zn", "1f", "2/3", "1/3", 0.5], ["Zn", "2h", "1/3", "2/3", 0.1655], ["Zn", "2i", "2/3", "1/3", 0.1657], ["Zn", "2i", "2/3", "1/3", 0.3328]]}}, "notes_on_the_results": {"notes": ["The relaxed crystal is itself among the listed phases, one from Alexandria.", "No lower state came from starting with parallel spins."]}, "run_times": {"relaxation_and_ground_state": ["The learned potential PET-MAD, first guess at the structure, which DFT may not use (18 atoms): 20 s on 4 vCPUs (Intel Xeon).", "r²SCAN single point, 2 runs (18 atoms): 19 s (128 k-points, light settings) and 36 s (25 k-points, spin-polarised) on 4 vCPUs (Intel Xeon).", "r²SCAN single point, 3 runs (18 atoms): from 24 s (128 k-points, spin-polarised, light settings) to 29 s (242 k-points) on 16 vCPUs (Intel Xeon), summing to 78 s.", "r²SCAN relaxation, 2 runs (18 atoms): 29 s (162 k-points, 5 steps) and 43 s (242 k-points, 4 steps) on 16 vCPUs (Intel Xeon).", "r²SCAN single point with band energies (18 atoms, 162 k-points, bands at 74 k-points): 51 s on 16 vCPUs (Intel Xeon).", "Together these used 59 vCPU-minutes."]}}